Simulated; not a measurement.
{"formula": "ZnVO(SeO3)2", "space_group": "P2_1/c", "property": "electronic permittivity and Born charges", "method": {"name": "HSE06 perturbation theory, with the ions held, on the structure from r²SCAN+U (U = 1 eV on V), in its magnetic order and averaged over that order's domains", "program": "dft", "known_error": "In our tests of HSE06 on 15 magnetic insulators, beside four in which it gave no value or didn't finish, the electronic permittivity was typically 6% from the measured one, and no crystal's mean error was much over 10%, except in two compounds of Eu, whose values were 20 and 51% too high."}, "notes": ["The indices and the reflectance, at normal incidence, hold well below the gap and above the vibrations, and the polarisability is by Clausius and Mossotti's relation. A single permittivity is a mean over directions, and the single index and the reflectance follow from the mean electronic permittivity. The principal indices are listed lowest first, and the birefringence is their spread.", "Tensors have x along a and y in the plane of a and b, and a Born tensor is that of the atom at its site's listed position, with a row for each direction of the field. An element's sites are numbered in the structure's order.", "The structure's stability wasn't tested in HSE06.", "The remaining notes are on the crystal's structure and ground state.", "r²SCAN+U can choose the wrong magnetic order, or give one to a crystal that really has none.", "A U can give moments to a compound with one d electron that really has none, as it does the metal SrVO₃, and VO₂, whose ions really pair."], "caution": "The crystal's structure or ground state is in some doubt; see the notes after the results.", "structure": {"cell": {"a": 7.444, "b": 12.549, "c": 7.749, "beta": 120.95}, "sites": [["Zn", "4e", 0.2148, 0.008, 0.0108], ["V", "4e", 0.4652, 0.7457, 0.223], ["Se", "4e", 0.0343, 0.2324, 0.1072], ["Se", "4e", 0.3402, 0.0103, 0.659], ["O", "4e", 0.0297, 0.0952, 0.0731], ["O", "4e", 0.1643, 0.7264, 0.1207], ["O", "4e", 0.185, 0.0362, 0.7499], ["O", "4e", 0.2346, 0.2353, 0.572], ["O", "4e", 0.4418, 0.5953, 0.7142], ["O", "4e", 0.4689, 0.7307, 0.0174], ["O", "4e", 0.4992, 0.5926, 0.3094]], "relaxed_in": "r²SCAN+U (U = 1 eV on V)", "starting_structure": "a measured one from the Crystallography Open Database"}, "values": {"electronic_permittivity": 3.37, "refractive_index": 1.84, "principal_refractive_indices": [1.735, 1.875, 1.897], "birefringence": 0.163, "reflectance_below_the_gap": 0.087, "electronic_polarisability_Å3_per_formula_unit": 16.4, "electronic_permittivity_tensor": [[3.53, 0, 0.19], [0, 3.52, 0], [0.19, 0, 3.08]], "born_charges_e": [{"site": "Zn", "mean": 2.29, "tensor": [[2.6, 0.12, -0.06], [-0.04, 2.23, 0.15], [0.18, -0.02, 2.05]]}, {"site": "V", "mean": 4.33, "tensor": [[4.46, 0.67, -0.08], [-0.3, 4.19, -0.53], [0, 0.26, 4.34]]}, {"site": "Se1", "mean": 2.97, "tensor": [[3.29, 0.14, 0.96], [0.22, 3.16, -0.3], [0.99, -0.11, 2.46]]}, {"site": "Se2", "mean": 2.65, "tensor": [[3.02, -0.19, 0.36], [0.03, 3.39, -0.29], [0.16, -0.04, 1.56]]}, {"site": "O1", "mean": -1.83, "tensor": [[-1.58, -0.17, -0.11], [0.24, -3.04, -0.6], [-0.13, -0.02, -0.86]]}, {"site": "O2", "mean": -1.85, "tensor": [[-2.47, 0.21, -1.6], [0.36, -0.97, 0.68], [-0.99, 0.23, -2.11]]}, {"site": "O3", "mean": -1.49, "tensor": [[-2.13, 0.21, 0.88], [0.16, -1.07, 0.04], [0.24, 0.1, -1.27]]}, {"site": "O4", "mean": -1.87, "tensor": [[-3.12, 0.23, -0.52], [0.64, -1.17, 0], [-1.14, 0.17, -1.31]]}, {"site": "O5", "mean": -1.74, "tensor": [[-1.37, 0.46, -0.61], [0.46, -2.78, 0.39], [-0.22, 0.04, -1.08]]}, {"site": "O6", "mean": -1.75, "tensor": [[-1.63, 0.04, 1.18], [0.05, -0.92, -0.06], [1.12, -0.06, -2.71]]}, {"site": "O7", "mean": -1.72, "tensor": [[-1.07, -0.53, -0.38], [-0.42, -3.02, -0.43], [-0.22, 0.23, -1.08]]}]}, "ground_state": {"method": "r²SCAN+U", "program": "dft", "energy_above_hull_meV_per_atom": 0, "magnetic_order": "ferrimagnetic", "kind_of_order_is_decided_in_this_method": false}, "notes_on_the_results": {"notes": ["The remaining notes are on the crystal's structure and ground state.", "The magnetic order is undecided, since the lowest states are too close to rank with confidence.", "The gap depends on the order: in r²SCAN+U and on the same k-points, another state, with opposed spins and no net moment, has a gap that is 0.09 eV wider."]}, "run_times": {"this_property": ["HSE06 single point (44 atoms, 8 k-points, spin-polarised): 23 min on 16 vCPUs (AMD EPYC).", "HSE06 DFPT permittivity and Born charges with their ground state (44 atoms, 8 k-points, further k-points of its own for the field's response, spin-polarised): 22 min on 32 vCPUs (AMD EPYC).", "Together these used 18 vCPU-hours."]}}